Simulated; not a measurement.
{"formula": "AgNb2S4", "space_group": "P3m1", "property": "optical response and colour of a metal", "method": {"name": "r²SCAN+rVV10", "program": "dft", "known_error": "In our tests on 21 metals, its reflectance near 633 nm missed the measured one by 4 percentage points in the median, but by 19 to 28 in copper, TiN and AuAl₂, and in an earlier test by 38 in VN."}, "notes": ["The spectrum is that of independent particles, without local fields or spin–orbit coupling. The free electrons' damping isn't calculated, but taken as 0.1 eV. The transitions between bands are smeared by 0.1 eV, and their lifetimes, which would smooth peaks and dips, are left out.", "A reflectance is a flat surface's at normal incidence, and the colour is that of its mirror reflection in daylight. They and ε are means over polarisations. The film is free-standing and has that mean ε, and the sunlight is AM1.5G. The sphere is far smaller than the wavelength, and a value for a range is a mean over photon energy.", "These are the figures of the magnetic order that is given, and can change much with that order. The plasma energy and colour can be far off if the moments are false. Local fields would change ε most for light polarised perpendicular to its layers.", "The lowest plasmon is taken as the first energy at which ε₁ rises through zero with an ε₂ under 2, or under 5 if that zero is sharp. The strongest peak of energy loss can lie far higher."], "caution": "The crystal's structure or ground state is in some doubt; see the notes after the results.", "structure": {"cell": {"a": 3.369, "c": 13.389}, "sites": [["Ag", "1a", 0, 0, 0], ["Nb", "1a", 0, 0, 0.254], ["Nb", "1b", "1/3", "2/3", 0.7047], ["S", "1a", 0, 0, 0.5922], ["S", "1a", 0, 0, 0.8207], ["S", "1b", "1/3", "2/3", 0.1366], ["S", "1b", "1/3", "2/3", 0.3668]], "relaxed_in": "r²SCAN+rVV10", "starting_structure": "a calculated one from the Materials Project"}, "values": {"unscreened_plasma_energy_of_free_electrons_eV": 2.38, "least_unscreened_plasma_energy_over_polarisations_eV": 0.4, "polarisation_of_plasmon_and_onset": "across c", "lowest_plasmon_eV": 0.84, "interband_onset_eV": null, "width_of_clear_window_above_plasmon_eV": 0.4, "reflectance_percent": {"450 nm": 40, "550 nm": 33, "633 nm": 32, "650 nm": 32}, "permittivity_at_633_nm": {"ε1": 12, "ε2": 4.9}, "interband_ε2": {"0.5 eV": 0.02, "0.75 eV": 0.0, "1 eV": 0.01, "1.25 eV": 2.8, "1.5 eV": 5.2, "2 eV": 5.0, "3 eV": 14, "5 eV": 12}, "colour_CIELAB": {"L*": 65, "a*": 0, "b*": -8, "C*": 8}, "sunlight_absorbed_by_an_opaque_piece_percent": 66, "daylight_through_a_10_nm_film_percent": 49, "width_of_hyperbolic_range_eV": 0.42, "absorption_of_a_small_sphere_in_water_um2_per_um3": {"400 to 700 nm": 6.6, "700 to 1350 nm": 2.4}, "mean_interband_ε2_from_800_to_2500_nm": 1.6}, "ground_state": {"method": "r²SCAN+rVV10", "program": "dft", "energy_above_hull_meV_per_atom": 12, "magnetic_order": "ferromagnetic", "kind_of_order_is_decided_in_this_method": false}, "notes_on_the_results": {"notes": ["The free electrons' plasma energy is 2.38 eV (2.9 across c and 0.4 along c). The plasmon is given for light polarised across c, where the crystal conducts best. With the transitions between bands, the lowest plasmon lies at 0.84 eV, where that polarisation's ε₁ rises through zero and ε₂, with the free electrons' part, is 1.4. By axis, the lowest plasmons are: 0.84 eV across c and none under 8 eV along c.", "Up to 8 eV, the mean ε₂ of the transitions between bands has local peaks of 5.6 at 1.4 eV, 14 at 3.0 eV and 12 at 5.2 eV. For light polarised across c, the ε₂ of the transitions between bands is already over 1 at 0.3 eV, the lowest energy that is looked at, so no onset is given. But it falls under 1 higher up. Counting only energies below 5 eV, it stays there longest from 0.38 eV, and that stretch ends at 1.24 eV. It stays under 1 from the plasmon up to 1.24 eV, which is a clear window of 0.40 eV.", "At 633 nm, depending on the polarisation, it reflects 35% across c and 27% along c, a contrast of 8 points.", "Between 0.5 and 5 eV, a small sphere of it in water absorbs with its most prominent peak at 0.75 eV, where its cross-section for each volume is 27 μm² per μm³ and ε is −3.2 + 2.0i for the polarisation that absorbs most. The sphere's plasmon needs ε₁ near −3.5 and a small ε₂.", "From 0.36 eV to 0.78 eV the crystal is hyperbolic: ε₁ is negative for one polarisation and positive for another, and in both larger in size than ε₂. The loss matters least at 0.49 eV, where ε is −24 + 6.9i across c and 8.5 + 0.17i along c. Its lower end is set by the positive ε₁, and just beyond it ε is 2.6 + 3.7i along c. Its upper end is set by the negative ε₁, and just beyond it ε is −1.6 + 1.7i across c.", "The remaining notes are on the crystal's structure and ground state.", "DFT often gives a metal weak moments that the real one lacks, so this one's may not be real."]}, "run_times": {"this_property": ["r²SCAN+rVV10 single point with independent-particle optics (7 atoms, 900 k-points, 84 bands, k·p interpolation between the k-points, spin-polarised): 46 s on 16 vCPUs (AMD EPYC)."]}}